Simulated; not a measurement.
{"formula": "FePO4", "space_group": "P6_422", "property": "electronic permittivity and Born charges", "method": {"name": "HSE06 perturbation theory, with the ions held, on the structure from r²SCAN+U (U = 2.5 eV on Fe), in its magnetic order", "program": "dft", "known_error": "In our tests of HSE06 on 15 magnetic insulators, beside four in which it gave no value or didn't finish, the electronic permittivity was typically 6% from the measured one, and no crystal's mean error was much over 10%, except in two compounds of Eu, whose values were 20 and 51% too high."}, "notes": ["The indices and the reflectance, at normal incidence, hold well below the gap and above the vibrations, and the polarisability is by Clausius and Mossotti's relation. A single permittivity is a mean over directions, and the single index and the reflectance follow from the mean electronic permittivity. The principal indices are listed lowest first, and the birefringence is their spread.", "Tensors have x along a and y in the plane of a and b, and a Born tensor is that of the atom at its site's listed position, with a row for each direction of the field.", "The remaining notes are on the crystal's structure and ground state.", "A real form can lie above another if it is made at high pressure or temperature. DFT can also misrank two forms, as r²SCAN puts rutile above anatase, and hcp Co above bcc.", "In our tests on oxides, the gap in r²SCAN with a U missed measured ones by 0.5 eV on average, and was about as often too wide as too narrow.", "r²SCAN+U can choose the wrong magnetic order, or give one to a crystal that really has none."], "caution": "Some of these results are doubtful; see the notes after them.", "structure": {"cell": {"a": 5.327, "c": 11.759}, "sites": [["Fe", "3c", 0.5, 0, 0], ["P", "3d", 0.5, 0, 0.5], ["O", "12k", 0.1867, 0.4225, 0.7589]], "relaxed_in": "r²SCAN+U (U = 2.5 eV on Fe)", "starting_structure": "a calculated one from the Materials Project"}, "values": {"electronic_permittivity": 2.78, "refractive_index": 1.67, "principal_refractive_indices": [1.66, 1.66, 1.684], "birefringence": 0.025, "reflectance_below_the_gap": 0.063, "electronic_polarisability_Å3_per_formula_unit": 8.57, "electronic_permittivity_tensor": [[2.75, 0, 0], [0, 2.75, 0], [0, 0, 2.84]], "born_charges_e": [{"site": "Fe", "mean": 3.4, "tensor": [[2.81, 0, 0], [0, 3.9, 0], [0, 0, 3.5]]}, {"site": "P", "mean": 4.79, "tensor": [[4.16, 0, 0], [0, 5.32, 0], [0, 0, 4.89]]}, {"site": "O", "mean": -2.05, "tensor": [[-3.03, 0.04, 1.42], [-0.02, -1.01, -0.01], [1.4, -0.06, -2.1]]}]}, "measured": ["Measured on FePO4 (phase not stated): refractive index 1.75 (at 589 nm, middle principal value).", "Measured on FePO4 (heterosite, Pnma): refractive index 1.86 (at 589 nm, least principal value, natural mineral, may contain Mn).", "Measured on FePO4 (phase not stated): refractive index 1.77 (at 589 nm, greatest principal value)."], "ground_state": {"method": "r²SCAN+U", "program": "dft", "energy_above_hull_meV_per_atom": 39, "magnetic_order": "antiferromagnetic"}, "notes_on_the_results": {"notes": ["The structure's stability wasn't tested in HSE06. In r²SCAN+U a vibration at Γ is imaginary, at 75i cm⁻¹.", "The remaining notes are on the crystal's structure and ground state.", "The crystal lies 39 meV per atom above another structure of this formula, one from the Materials Project in space group P-1.", "Another structure of this formula, a measured one (COD 1518115) in space group P3_121, lies 23 meV per atom below the crystal."]}, "run_times": {"this_property": ["HSE06 single point (36 atoms, 9 k-points, spin-polarised): 25 s on 16 vCPUs (AMD EPYC).", "HSE06 DFPT permittivity and Born charges with their ground state (36 atoms, 9 k-points, further k-points of its own for the field's response, spin-polarised): 3.2 min on 32 vCPUs (AMD EPYC).", "Together these used 1.8 vCPU-hours."]}}